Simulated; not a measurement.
{"material": "amorphous SiO₂/largely crystalline HfO₂ with an oxide layer of 50% Mg and 50% Sr, at 10.9×10¹⁴ cations/cm²", "family": "thinner and thicker dipole layers between amorphous silica and largely crystalline hafnia", "design": {"dopant": "Mg", "codopant": "Sr", "share": 50, "cations": 12}, "added_cations_1e14_per_cm2": {"Mg": 5.44, "Sr": 5.44}, "method": "Learned potentials made this structure. NEP89 quenched the two films, and PET-MAD relaxed them, and then, with every mass set to 25 u, melted the middle of the stack at 5000 K, held it at 3200 K for 4.5 ps, cooled it to 1400 K in 9 ps and then to 100 K, and relaxed it. r²SCAN at 500 eV (PAW, Γ point, dipole correction) then relaxed it for up to 12 steps, towards 0.12 eV/Å. Atoms tagged 0 stayed where the potentials put them, and those tagged 2 moved as one body. The undoped stacks' and crystalline oxides' values were calculated beforehand in the DFT code, with the same PAW files. A threshold shift is the vacuum step of a blank, which is the same stack with a layer of HfO₂, less this stack's. The blank's layer has as many cations as this one. What HSE06 adds to the blank is taken from a blank with eight. No cell was tested for whether bonds still join the silica to the hafnia.", "check_against_measurements": "At this dose the method failed its check. With La, Al and Y, mean shifts from the blank were 0.37 V off, where predicting no shift gives 0.29, though the three came out in the measured order. From the stack with no layer, which wasn't the check's zero, they were 0.20 V off. The measured values were interpolated or scaled from other doses, and the other elements and quantities are unchecked at this one. Measured with Mg alone, in other stacks: −0.2 V (Ritzenthaler et al., ICICDT 2015) and −0.5 V (Sato et al., VLSI Symposium 2008), both at unknown doses. Measured with Sr alone, in other stacks: the most negative of five caps of unknown dose (Kirsch et al., Applied Physics Letters, 2008), whose shifts were 0.25 to 0.6 V in size (Sivasubramani et al., VLSI Symposium 2007).", "limits": "There is no silicon channel, gate metal or fixed charge, and the layer was put at the interface by hand. The potentials have no explicit long-range electrostatics. PET-MAD's energies favour large dipoles more than r²SCAN's do, so it probably exaggerates differences between layers. The slab's free faces can set its gap. The melt's height is fixed by an assumed volume for each oxide, which the added thickness mostly repeats.", "note": "This is one small glass. Its step scatters from glass to glass by 0.6 to 1.2 V, depending on the layer, so only the mean of many is a prediction. A state's shares are as the DFT code divides it among the atoms, and another division would give other shares.", "zero_of_the_shifts": "The blank only adds HfO₂ to HfO₂, which should shift nothing, yet its vacuum step lies 0.41 ± 0.05 V from that of the stack with no layer, for an unknown cause. So the zero of these shifts is unsure by about that much, and those from the blank were mostly more negative than the measured ones.", "threshold_shift_of_all_cells_V": {"mean": -1.234, "standard_error": 0.091, "cells": 128, "mean_from_the_stack_with_no_layer": -0.824}, "r2SCAN": {"vacuum_step_hafnia_less_silica_eV": -2.334, "slab_gap_eV": 3.559, "highest_filled_state_shares": {"O": 0.94, "Si": 0.04, "Hf": 0.0, "Mg": 0.0, "Sr": 0.02}, "lowest_empty_state_shares": {"O": 0.4, "Si": 0.0, "Hf": 0.6, "Mg": 0.0, "Sr": 0.0}, "threshold_shift_V": 2.241, "largest_force_left_eV_per_angstrom": 0.109, "dopants": {"Mg": {"effective_coordination_number": 4.74, "oxygen_bond_angstrom": 2.04, "share_of_its_oxygens_on_Si": 0.33, "share_of_its_oxygens_on_Hf": 0.67}, "Sr": {"effective_coordination_number": 5.12, "oxygen_bond_angstrom": 2.541, "share_of_its_oxygens_on_Si": 0.68, "share_of_its_oxygens_on_Hf": 0.46}}, "Si_O_Si_bridges": 39, "oxygens_on_one_Si": 18, "O_O_bonds": 0}, "HSE06_on_that_structure": {"vacuum_step_hafnia_less_silica_eV": -2.486, "slab_gap_eV": 4.591}, "structure_from_the_learned_potentials": {"cell_angstrom": [10.5, 10.5, 30.0], "elements": "O O O O Si O O Si O O O Si O O Si O O Si O O O O O O O O O O Si O Si O Si O O Si O Si O O O O Si O Si O O Si O O Si Si Si O O Si O O O O O Si Si O Si Si O Si Si Si O O O O O O O O O O O Hf Hf O Hf Hf O O O O O O O O O O O O O Hf O Hf O Hf O O O Hf O O O O Hf O O O O O Hf O Hf O Hf Hf Hf Hf Hf Hf Hf Hf O O O Hf Hf O O Hf O O O Hf O Hf O O Mg O O O Sr O O Sr Sr Sr Sr Mg O Sr O O Mg O Mg O Mg Mg", "tags": "101111010100111100110011010010011000100010010101010101110000000101001001112111112221212111222121222222121211122211112212112111112122122222221112111111111111111111111111", "positions_angstrom": [[1.438, 1.974, 10.057], [8.316, 8.392, 5.621], [6.51, 6.839, 13.362], [1.945, 0.42, 12.136], [1.653, 1.979, 11.681], [9.016, 5.965, 14.799], [6.318, 6.711, 5.443], [4.909, 6.461, 13.151], [1.421, 1.264, 5.696], [4.742, 9.429, 10.506], [6.534, 1.057, 6.122], [5.37, 5.598, 6.134], [2.499, 8.511, 11.536], [4.626, 7.18, 11.69], [1.26, 9.575, 11.437], [4.176, 5.118, 9.783], [9.181, 1.003, 5.763], [1.27, 0.757, 8.994], [5.501, 2.708, 12.117], [7.515, 3.802, 14.67], [0.269, 9.429, 5.897], [5.67, 9.144, 5.929], [8.135, 2.146, 11.894], [3.39, 7.547, 9.203], [2.613, 5.385, 7.738], [6.613, 0.353, 12.867], [7.86, 4.992, 8.299], [8.038, 2.604, 7.479], [6.548, 4.206, 15.959], [3.978, 0.631, 5.897], [2.709, 4.539, 6.353], [9.196, 6.199, 10.172], [3.798, 8.08, 10.647], [3.137, 3.019, 6.65], [5.168, 0.045, 8.195], [8.206, 8.943, 8.522], [1.081, 9.902, 9.847], [0.126, 0.5, 6.28], [1.202, 4.577, 5.761], [2.591, 0.856, 8.067], [4.463, 4.921, 13.111], [9.595, 8.329, 7.943], [6.825, 8.054, 6.204], [5.113, 3.492, 15.562], [2.78, 1.459, 6.566], [2.792, 2.941, 12.222], [8.992, 4.563, 5.959], [6.58, 1.579, 11.82], [10.44, 6.802, 5.969], [6.278, 1.073, 10.297], [10.389, 5.257, 6.442], [2.917, 0.497, 15.521], [3.793, 6.082, 8.578], [3.567, 0.209, 17.034], [9.449, 3.629, 10.148], [9.014, 4.39, 14.457], [3.939, 5.173, 5.466], [8.042, 10.459, 7.956], [7.034, 8.044, 7.833], [0.086, 0.824, 7.892], [4.993, 6.322, 7.535], [9.786, 8.22, 6.328], [7.77, 4.099, 6.949], [7.347, 9.23, 9.919], [9.235, 4.966, 9.168], [5.929, 10.16, 9.621], [6.305, 4.276, 6.291], [5.329, 0.082, 6.572], [9.365, 3.179, 11.682], [7.97, 1.132, 6.844], [10.423, 5.112, 8.076], [10.409, 9.143, 12.14], [9.401, 5.355, 18.918], [9.673, 3.554, 20.955], [5.689, 7.116, 24.503], [9.72, 7.133, 20.92], [4.414, 3.544, 20.915], [7.197, 3.488, 17.247], [7.496, 10.492, 17.238], [4.785, 0.176, 20.788], [8.451, 1.865, 22.741], [1.731, 8.862, 24.13], [4.318, 0.113, 23.03], [2.07, 3.492, 17.414], [9.565, 3.615, 23.03], [5.556, 5.336, 20.414], [5.73, 5.359, 22.547], [8.72, 8.647, 14.593], [4.12, 5.253, 18.873], [10.064, 0.198, 20.626], [8.131, 7.111, 24.556], [2.879, 0.112, 24.554], [3.202, 5.363, 22.742], [4.708, 1.983, 18.797], [0.438, 7.114, 24.502], [2.35, 9.125, 19.624], [5.689, 3.612, 24.505], [0.481, 8.861, 22.544], [2.879, 3.612, 24.557], [1.731, 5.362, 24.129], [8.13, 0.112, 24.554], [6.983, 8.861, 24.131], [6.208, 5.774, 16.044], [1.731, 1.86, 24.13], [10.129, 0.478, 16.911], [0.479, 5.363, 22.543], [2.924, 7.285, 17.149], [3.237, 7.306, 19.106], [4.44, 7.112, 20.883], [3.202, 1.864, 22.741], [8.453, 8.862, 22.74], [8.451, 5.363, 22.74], [8.661, 7.244, 19.151], [9.985, 2.282, 18.647], [7.585, 9.132, 19.488], [6.808, 6.742, 19.774], [8.13, 3.614, 24.557], [5.729, 1.854, 22.548], [7.404, 7.282, 15.141], [0.479, 1.854, 22.546], [3.162, 3.397, 19.106], [2.188, 1.472, 19.506], [6.982, 1.861, 24.132], [8.985, 0.162, 18.677], [3.592, 0.07, 19.113], [0.244, 5.313, 20.437], [0.462, 2.031, 20.445], [0.442, 2.359, 16.738], [4.316, 3.614, 23.034], [5.97, 2.021, 20.437], [2.879, 7.112, 24.555], [5.73, 8.86, 22.547], [5.826, 8.647, 15.797], [9.568, 0.113, 23.028], [6.982, 5.362, 24.132], [3.202, 8.862, 22.74], [0.439, 3.614, 24.499], [4.317, 7.114, 23.031], [5.689, 0.114, 24.503], [0.438, 0.113, 24.502], [10.03, 3.473, 15.349], [6.568, 8.857, 17.65], [7.606, 1.419, 19.574], [9.568, 7.113, 23.028], [4.02, 7.202, 14.278], [1.648, 3.822, 20.322], [4.408, 2.922, 13.72], [0.124, 2.277, 12.224], [1.678, 1.508, 15.467], [1.56, 6.616, 19.786], [5.782, 1.46, 16.553], [8.002, 7.535, 17.195], [2.516, 9.513, 15.018], [0.174, 8.693, 16.235], [3.509, 5.259, 15.972], [4.465, 9.706, 13.126], [8.96, 7.087, 12.206], [3.849, 8.335, 15.843], [6.856, 3.856, 20.193], [9.009, 0.211, 13.459], [4.126, 1.106, 14.614], [4.849, 8.838, 18.74], [0.563, 8.768, 20.442], [10.009, 8.761, 18.657], [8.327, 3.523, 18.936], [9.284, 4.376, 12.807], [4.222, 4.042, 11.297], [5.904, 8.64, 20.579]]}, "structure_after_r2SCAN": {"cell_angstrom": [10.5, 10.5, 30.0], "elements": "O O O O Si O O Si O O O Si O O Si O O Si O O O O O O O O O O Si O Si O Si O O Si O Si O O O O Si O Si O O Si O O Si Si Si O O Si O O O O O Si Si O Si Si O Si Si Si O O O O O O O O O O O Hf Hf O Hf Hf O O O O O O O O O O O O O Hf O Hf O Hf O O O Hf O O O O Hf O O O O O Hf O Hf O Hf Hf Hf Hf Hf Hf Hf Hf O O O Hf Hf O O Hf O O O Hf O Hf O O Mg O O O Sr O O Sr Sr Sr Sr Mg O Sr O O Mg O Mg O Mg Mg", "tags": "101111010100111100110011010010011000100010010101010101110000000101001001112111112221212111222121222222121211122211112212112111112122122222221112111111111111111111111111", "positions_angstrom": [[1.383, 1.991, 10.045], [8.316, 8.392, 5.621], [6.326, 7.055, 13.32], [1.857, 0.5, 12.146], [1.581, 2.054, 11.664], [8.757, 6.124, 14.732], [6.318, 6.711, 5.443], [4.762, 6.556, 13.081], [1.421, 1.264, 5.696], [4.725, 9.48, 10.495], [6.534, 1.057, 6.122], [5.37, 5.598, 6.134], [2.482, 8.604, 11.531], [4.548, 7.2, 11.594], [1.216, 9.634, 11.453], [4.199, 5.118, 9.758], [9.181, 1.003, 5.763], [1.27, 0.757, 8.994], [5.423, 2.687, 12.098], [7.207, 4.015, 14.559], [0.269, 9.429, 5.897], [5.67, 9.144, 5.929], [8.084, 2.211, 11.916], [3.358, 7.561, 9.17], [2.613, 5.385, 7.738], [6.606, 0.376, 12.85], [7.86, 4.992, 8.299], [8.038, 2.604, 7.479], [6.25, 4.444, 15.846], [3.978, 0.631, 5.897], [2.709, 4.539, 6.353], [9.195, 6.209, 10.163], [3.745, 8.15, 10.597], [3.137, 3.019, 6.65], [5.168, 0.045, 8.195], [8.206, 8.943, 8.522], [1.061, 9.917, 9.854], [0.126, 0.5, 6.28], [1.202, 4.577, 5.761], [2.591, 0.856, 8.067], [4.417, 4.995, 13.038], [9.595, 8.329, 7.943], [6.825, 8.054, 6.204], [4.816, 3.711, 15.492], [2.78, 1.459, 6.566], [2.728, 3.02, 12.175], [8.992, 4.563, 5.959], [6.552, 1.605, 11.81], [10.44, 6.802, 5.969], [6.311, 1.091, 10.278], [10.389, 5.257, 6.442], [2.655, 0.715, 15.407], [3.793, 6.082, 8.578], [3.186, 0.558, 16.973], [9.413, 3.636, 10.135], [8.725, 4.556, 14.367], [3.939, 5.173, 5.466], [8.042, 10.459, 7.956], [7.034, 8.044, 7.833], [0.086, 0.824, 7.892], [4.993, 6.322, 7.535], [9.786, 8.22, 6.328], [7.77, 4.099, 6.949], [7.351, 9.223, 9.927], [9.235, 4.966, 9.168], [5.937, 10.178, 9.616], [6.305, 4.276, 6.291], [5.329, 0.082, 6.572], [9.292, 3.261, 11.681], [7.97, 1.132, 6.844], [10.423, 5.112, 8.076], [10.354, 9.212, 12.146], [9.003, 5.673, 18.824], [9.262, 3.862, 20.83], [5.276, 7.434, 24.386], [9.348, 7.447, 20.82], [4.013, 3.864, 20.813], [6.882, 3.747, 17.15], [7.195, 10.745, 17.065], [4.404, 0.468, 20.675], [8.038, 2.183, 22.623], [1.318, 9.18, 24.012], [3.905, 0.431, 22.913], [1.744, 3.742, 17.303], [9.152, 3.933, 22.912], [5.157, 5.652, 20.302], [5.317, 5.677, 22.43], [8.594, 8.812, 14.629], [3.75, 5.55, 18.746], [9.66, 0.507, 20.523], [7.718, 7.429, 24.438], [2.466, 0.43, 24.436], [2.789, 5.681, 22.624], [4.321, 2.293, 18.72], [0.025, 7.432, 24.384], [1.95, 9.408, 19.482], [5.276, 3.93, 24.387], [0.068, 9.179, 22.427], [2.466, 3.93, 24.44], [1.318, 5.68, 24.012], [7.717, 0.43, 24.436], [6.57, 9.179, 24.013], [5.918, 6.008, 15.928], [1.318, 2.178, 24.012], [9.89, 0.687, 16.829], [0.066, 5.681, 22.426], [2.523, 7.513, 16.993], [2.844, 7.589, 18.957], [4.005, 7.419, 20.758], [2.789, 2.182, 22.623], [8.04, 9.18, 22.623], [8.038, 5.681, 22.622], [8.252, 7.554, 19.079], [9.625, 2.545, 18.511], [7.181, 9.45, 19.344], [6.427, 7.077, 19.778], [7.717, 3.932, 24.44], [5.316, 2.172, 22.43], [7.219, 7.492, 15.086], [0.066, 2.172, 22.428], [2.778, 3.696, 19.024], [1.807, 1.77, 19.442], [6.569, 2.179, 24.014], [8.622, 0.446, 18.536], [3.194, 0.363, 19.013], [-0.15, 5.624, 20.322], [0.058, 2.34, 20.325], [0.17, 2.559, 16.623], [3.903, 3.932, 22.916], [5.594, 2.336, 20.324], [2.466, 7.43, 24.437], [5.317, 9.178, 22.43], [5.513, 8.877, 15.636], [9.155, 0.431, 22.911], [6.569, 5.68, 24.014], [2.789, 9.18, 22.623], [0.026, 3.932, 24.382], [3.904, 7.432, 22.913], [5.276, 0.432, 24.386], [0.025, 0.431, 24.384], [9.712, 3.63, 15.273], [6.192, 9.152, 17.496], [7.196, 1.715, 19.416], [9.155, 7.431, 22.911], [3.777, 7.274, 14.15], [1.239, 4.127, 20.202], [4.267, 3.035, 13.65], [0.076, 2.411, 12.239], [1.415, 1.734, 15.316], [1.164, 6.888, 19.599], [5.444, 1.749, 16.582], [7.581, 7.771, 17.148], [2.272, 9.712, 14.955], [0.063, 8.884, 16.267], [3.175, 5.415, 15.851], [4.448, 9.83, 13.117], [8.726, 7.291, 12.058], [3.558, 8.441, 15.667], [6.458, 4.17, 20.07], [9.017, 0.344, 13.503], [3.929, 1.258, 14.555], [4.46, 9.127, 18.588], [0.163, 9.092, 20.334], [9.617, 9.051, 18.573], [7.968, 3.82, 18.832], [9.099, 4.491, 12.753], [4.206, 4.053, 11.252], [5.492, 8.968, 20.449]]}, "run_times": ["melt and quench of 2 cells with the learned potential PET-MAD, 64 runs (168 atoms): 3,238 to 5,884 s each on 4 vCPUs (AMD EPYC, Intel Xeon).", "r²SCAN relaxation, 128 runs (168 atoms): 125 to 979 s each on 16 vCPUs (AMD EPYC, Intel Xeon).", "HSE06 single point, 4 runs (168 atoms): 448 to 914 s each on 16 vCPUs (AMD EPYC, Intel Xeon)."]}